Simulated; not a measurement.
{"formula": "NiTiO3", "space_group": "R-3", "property": "the optical frequencies, with the atoms that move in each", "method": {"name": "lattice dynamics at Γ, starting from the crystal as relaxed in MS2", "program": "VASP 6.6.1", "run_in": "MS2", "as_run": ["VASP calculated the vibrations at Γ from displacements in MS2, for the relaxed crystal, in its magnetic order."], "in_general": "The harmonic frequencies at the zone centre of the primitive cell are calculated in the ground state's own method and magnetic order, for a metal or an insulator. They leave out the longitudinal shift, anharmonicity and the rest of the zone, so they can't show that a crystal is stable. Against 15 or more crystals' measurements, r²SCAN's and HSE06's highest frequency was typically 2 or 3% off, more if soft. Our DFT code gives the force constants, or VASP the forces on displaced atoms, from which our own scripts take them. The scripts impose the crystal's symmetry and the acoustic sum rule, and find the modes."}, "notes": ["VASP calculated the vibrations at Γ from displacements in MS2, for the relaxed crystal, in its magnetic order."], "values": {"lowest_optical_vibration_at_Γ_in_cm⁻¹": 197, "highest_vibration_at_Γ_without_the_longitudinal_shift_in_cm⁻¹": 688}, "structure": {"cell": {"a": 5.022, "c": 13.711}, "sites": [["Ni", "6c", 0, 0, 0.1509], ["Ti", "6c", 0, 0, 0.3565], ["O", "18f", 0.0133, 0.6997, 0.2529]], "relaxed_in": "MS2", "starting_structure": "a measured one from the Crystallography Open Database"}, "notes_on_the_results": {"notes": ["Optical vibrations at Γ in cm⁻¹, each with the element that has the largest share of its kinetic energy: 197 (77% Ni), 226 (×2, 89% Ni), 238 (77% Ti), 238 (×2, 47% Ti), 290 (×2, 95% O), 295 (54% Ni), 312 (×2, 81% O), 339 (×2, 54% Ti), 364 (56% O), 388 (98% O), 428 (×2, 94% O), 457 (×2, 75% O), 474 (97% O), 492 (75% O), 544 (×2, 87% O), 611 (×2, 86% O), 669 (96% O), 688 (99% O). In a polar crystal these are the transverse frequencies.", "Each element's frequency in cm⁻¹, if one of its atoms moved in every primitive cell, all in step, with the other atoms held, as a root mean square over sites and directions: Ni 229, Ti 336 and O 459. The root mean square of all the frequencies at Γ, with the three acoustic ones as zero, is 399 cm⁻¹."]}, "run_times": {"this_calculation": ["VASP, MS2 forces in one displaced cell for Γ phonons, 10 runs (10 atoms, 162 k-points, spin-polarised): 6.5 to 8.3 min each on 16 vCPUs (AMD EPYC), summing to 75 min."]}}